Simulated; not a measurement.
{"formula": "AgCrHfS4", "space_group": "Cm", "property": "phonon spectrum", "method": {"name": "harmonic phonons by finite displacements in r²SCAN", "program": "The DFT code for the forces and phonopy 4.13 for the interpolation, with our own scripts for the force constants and sums", "known_error": "In our tests of r²SCAN on magnetic insulators, mostly with a U, the highest optical frequency at Γ, without any longitudinal shift, was typically 1% from the measured one and at worst 35% (17 crystals), and the entropy, which lacks the spins' part, up to 22% too low (4)."}, "notes": ["The force constants are from frozen waves at 6 distinct wavevectors, on a superlattice that is at least 7 Å across.", "The LO–TO splitting is from Born charges and ε∞ found by perturbation theory with PBEsol+U, on the crystal as relaxed in PBEsol+U, with a U of 2.8 eV on Cr, so the longitudinal modes and the highest frequency are less sure than the rest.", "The optical frequencies at Γ are without the shift of the longitudinal modes.", "On a superlattice under 10 Å across the displacements may be off by 5% or more, since it has few of the long waves on which they rest.", "The sums over the modes are given whether or not the crystal survives to each temperature, and leave out anharmonicity, thermal expansion and the spins' part.", "An instability between the calculated wavevectors could be missed, as could a weak one to a uniform strain.", "The Debye temperature is that of a Debye spectrum with the same mean frequency, and can lie far from the usual one, which rests on the sound waves.", "The dispersion's lines are in the reciprocal axes of the conventional cell, and run from Γ up to the wave that doubles the primitive cell. A point with * is interpolated, which is least sure for the lowest branches, and can make a real mode imaginary. At ζ = 0 the longitudinal modes have their shift for that direction. On a superlattice under 10 Å across, a low mode with * can be off by half or more, as one was in our test of HfVGe.", "Wavevectors q are in the reciprocal axes of the conventional cell.", "The values leave out spin–orbit coupling.", "The remaining notes are on the crystal's structure and ground state.", "r²SCAN can choose the wrong magnetic order, or give one to a crystal that really has none."], "caution": "The crystal's structure or ground state is in some doubt; see the notes after the results.", "values": {"has_imaginary_modes": false, "highest_frequency_cm-1": 360, "optical_frequencies_at_gamma_cm-1": [25, 58, 88, 96, 117, 139, 207, 223, 235, 257, 263, 276, 280, 283, 293, 313, 333, 357], "highest_longitudinal_frequency_at_gamma_cm-1": 359, "frequencies_at_zone_boundary_cm-1": {"q = (1, 0, 0)": [13, 27, 28, 41, 67, 91, 98, 123, 141, 209, 225, 232, 256, 261, 276, 279, 287, 301, 314, 341, 360], "q = (1, 0, 1/2)": [21, 43, 49, 51, 68, 98, 106, 116, 160, 191, 234, 247, 258, 263, 268, 280, 287, 312, 321, 339, 346], "q = (0, 0, 1/2)": [22, 32, 50, 66, 84, 105, 111, 111, 159, 195, 229, 246, 257, 263, 273, 282, 283, 313, 328, 335, 349], "q = (1/2, 1/2, 0)": [35, 42, 64, 84, 90, 135, 146, 181, 204, 224, 235, 261, 265, 275, 278, 281, 288, 306, 315, 319, 339], "q = (1/2, 1/2, 1/2)": [36, 42, 65, 78, 90, 131, 136, 162, 195, 216, 238, 254, 266, 273, 279, 288, 296, 299, 313, 320, 350]}, "dispersion_cm-1": {"(ζ, 0, 0)": {"ζ = 0": [0, 0, 0, 25, 60, 88, 96, 123, 140, 207, 224, 235, 258, 263, 276, 280, 284, 293, 315, 339, 359], "ζ = 1/4*": [6, 8, 24, 26, 57, 88, 97, 123, 140, 207, 224, 235, 257, 263, 277, 279, 285, 294, 314, 340, 359], "ζ = 1/2*": [10, 16, 26, 45, 52, 90, 98, 123, 141, 208, 224, 233, 257, 262, 277, 278, 287, 296, 314, 341, 359], "ζ = 3/4*": [12, 23, 28, 45, 61, 91, 98, 123, 141, 209, 225, 232, 256, 262, 276, 279, 287, 299, 314, 341, 359], "ζ = 1": [13, 27, 28, 41, 67, 91, 98, 123, 141, 209, 225, 232, 256, 261, 276, 279, 287, 301, 314, 341, 360]}, "(0, ζ, 0)": {"ζ = 0": [0, 0, 0, 27, 58, 96, 113, 117, 139, 223, 231, 243, 257, 263, 280, 283, 293, 308, 313, 333, 357], "ζ = 1/4*": [31, 41, 54, 69, 94, 116, 124, 154, 170, 220, 233, 254, 264, 267, 280, 287, 296, 306, 316, 320, 341], "ζ = 1/2*": [35, 42, 64, 85, 90, 135, 146, 181, 205, 224, 234, 262, 264, 276, 277, 283, 287, 306, 315, 319, 339], "ζ = 3/4*": [25, 42, 68, 73, 88, 117, 126, 153, 168, 223, 240, 257, 264, 269, 281, 287, 297, 300, 306, 321, 341], "ζ = 1": [13, 27, 28, 41, 67, 91, 98, 123, 141, 209, 225, 232, 256, 261, 276, 279, 287, 301, 314, 341, 360]}, "(0, 0, ζ)": {"ζ = 0": [0, 0, 0, 25, 58, 88, 97, 119, 156, 207, 224, 235, 263, 272, 276, 282, 287, 306, 314, 337, 357], "ζ = 1/8*": [17, 18, 29, 35, 59, 90, 96, 118, 156, 206, 226, 234, 263, 270, 277, 280, 288, 307, 315, 337, 357], "ζ = 1/4*": [21, 31, 40, 53, 72, 94, 98, 116, 158, 202, 231, 232, 263, 267, 277, 279, 287, 310, 318, 337, 355], "ζ = 3/8*": [22, 33, 48, 61, 83, 99, 107, 113, 159, 197, 230, 239, 263, 263, 274, 281, 284, 312, 324, 337, 352], "ζ = 1/2": [22, 32, 50, 66, 84, 105, 111, 111, 159, 195, 229, 246, 257, 263, 273, 282, 283, 313, 328, 335, 349]}}, "density_of_states": {"bin_width_cm-1": 20, "percent_of_modes": [0, 6, 6, 7, 6, 3, 5, 4, 3, 2, 4, 6, 5, 13, 11, 8, 6, 4]}, "mean_frequency_cm-1": 201, "mean_frequency_by_element_cm-1": {"Ag": 59, "Cr": 215, "Hf": 106, "S": 256}, "debye_temperature_of_the_mean_frequency_K": 385, "widest_gap_cm-1": 0, "zero_point_energy_meV_per_atom": 37.4, "vibrational_free_energy_meV_per_atom": {"50 K": 36, "100 K": 32, "200 K": 14, "298 K": -15, "600 K": -144, "1000 K": -374}, "vibrational_entropy_J_per_K_mol_atoms": {"50 K": 4.8, "100 K": 11.5, "200 K": 23.4, "298 K": 32.1, "600 K": 48.7, "1000 K": 61.2}, "isochoric_heat_capacity_J_per_K_mol_atoms": {"50 K": 6.6, "100 K": 13.3, "200 K": 20.4, "298 K": 22.7, "600 K": 24.4, "1000 K": 24.7}, "isochoric_specific_heat_at_298_K_J_per_g_K": 0.341, "mean_on_site_force_constant_N_per_m": {"Ag": 32, "Cr": 160, "Hf": 171, "S": 133}, "rms_displacement_along_one_axis_at_298_K_Å": {"Ag": 0.209, "Cr": 0.086, "Hf": 0.096, "S": 0.091}, "rms_displacement_along_one_axis_at_0_K_Å": {"Ag": 0.06, "Cr": 0.043, "Hf": 0.035, "S": 0.049}, "rms_displacement_by_axis_at_298_K_Å": {"Ag": {"a": 0.154, "b": 0.291, "c": 0.184}, "Cr": {"a": 0.094, "b": 0.081, "c": 0.083}, "Hf": {"a": 0.107, "b": 0.08, "c": 0.098}, "S": {"a": 0.098, "b": 0.086, "c": 0.09}}}, "structure": {"cell": {"a": 14.418, "b": 3.602, "c": 6.129, "beta": 116.98}, "sites": [["Ag", "2a", 0, 0, 0], ["Cr", "2a", 0.2532, 0, 0.2894], ["Hf", "2a", 0.7467, 0, 0.767], ["S", "2a", 0.135, 0, 0.4822], ["S", "2a", 0.358, 0, 0.0694], ["S", "2a", 0.6464, 0, 0.0186], ["S", "2a", 0.8591, 0, 0.5501]], "relaxed_in": "r²SCAN", "starting_structure": "a calculated one from the Materials Project"}, "ground_state": {"method": "r²SCAN", "program": "dft", "energy_above_hull_meV_per_atom": 27, "magnetic_order": "antiferromagnetic"}, "notes_on_the_results": {"notes": ["The zone's boundary is listed only where a wave doubles the cell. The softest mode there has 64% of its kinetic energy on Ag, 15% on Hf and 14% on S, and moves the atoms mostly along b. Ag moves furthest.", "The spectrum has no gap wider than 6 cm⁻¹.", "The forces are those of its calculated antiferromagnetic order at 0 K.", "The remaining notes are on the crystal's structure and ground state.", "Another structure of this formula, one from the Materials Project in space group Imma, lies 23 meV per atom below the crystal.", "Without a U, the gap in r²SCAN of a compound with moments on an open d shell can be several times too narrow."]}, "run_times": {"this_property": ["r²SCAN single point, 113 runs (spin-polarised): from 17 s (14 atoms, 96 k-points) to 79 s (28 atoms, 48 k-points) on 16 vCPUs, summing to 79 min.", "PBEsol+U single point (14 atoms, 40 k-points, spin-polarised): 17 s on 4 vCPUs (AMD EPYC).", "PBEsol+U single point, 2 runs (14 atoms, spin-polarised): 14 s (180 k-points) and 22 s (288 k-points) on 16 vCPUs (AMD EPYC).", "PBEsol+U relaxation (14 atoms, 80 k-points, spin-polarised, 7 steps): 20 s on 16 vCPUs (AMD EPYC).", "PBEsol+U single point with band energies, 4 runs (14 atoms, 180 k-points, spin-polarised): from 14 s (bands at 11 k-points) to 34 s (bands at 127 k-points) on 16 vCPUs (AMD EPYC), summing to 79 s.", "PBEsol+U DFPT permittivity and Born charges with their ground state (14 atoms, 108 k-points, 240-point k-mesh for the density and further k-points of its own for the field's response, spin-polarised): 3.2 min on 16 vCPUs (AMD EPYC).", "phonopy, phonon spectrum and thermal properties from given force constants (7 atoms): 2 s on 4 vCPUs (Intel Xeon).", "phonopy, phonon density of states from given force constants (7 atoms): 2 s on 4 vCPUs (Intel Xeon).", "phonopy, phonon dispersion from given force constants (7 atoms): 1 s on 4 vCPUs (Intel Xeon).", "Together these used 23 vCPU-hours."]}}